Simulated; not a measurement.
{"formula": "Ti3Bi", "space_group": "Pm-3n", "property": "optical response and colour of a metal", "method": {"name": "r²SCAN", "program": "dft", "known_error": "In our tests on 21 metals, its reflectance near 633 nm missed the measured one by 4 percentage points in the median, but by 19 to 28 in copper, TiN and AuAl₂, and in an earlier test by 38 in VN."}, "notes": ["The spectrum is that of independent particles, without local fields or spin–orbit coupling. The free electrons' damping isn't calculated, but taken as 0.1 eV. The transitions between bands are smeared by 0.1 eV, and their lifetimes, which would smooth peaks and dips, are left out.", "A reflectance is a flat surface's at normal incidence, and the colour is that of its mirror reflection in daylight. They and ε are means over polarisations. The film is free-standing and has that mean ε, and the sunlight is AM1.5G. The sphere is far smaller than the wavelength, and a value for a range is a mean over photon energy. The dip is the lowest clear local minimum from 390 to 750 nm, and its place is only rough.", "These are the figures of the magnetic order that is given, and can change much with that order. The plasma energy and colour can be far off if the moments are false.", "The lowest plasmon is taken as the first energy at which ε₁ rises through zero with an ε₂ under 2, or under 5 if that zero is sharp. The strongest peak of energy loss can lie far higher. Over 8 eV ε₁ often grazes zero, so the plasmon can be many eV wide, and another zero could have counted. Its energy hasn't been tested against measurement.", "The remaining notes are on the crystal's structure and ground state.", "r²SCAN can give a metal moments that are too large, or that the real one lacks, and can choose the wrong order."], "values": {"unscreened_plasma_energy_of_free_electrons_eV": 2.65, "lowest_plasmon_eV": 17.19, "interband_onset_eV": null, "reflectance_percent": {"450 nm": 48, "550 nm": 55, "633 nm": 58, "650 nm": 58}, "permittivity_at_633_nm": {"ε1": -2.8, "ε2": 23}, "dip_in_reflectance": {"wavelength_nm": 410, "reflectance_percent": 41}, "interband_ε2": {"0.5 eV": 53, "0.75 eV": 49, "1 eV": 44, "1.25 eV": 31, "1.5 eV": 31, "2 eV": 22, "3 eV": 11, "5 eV": 8.9}, "plasmonic_quality_−ε1/ε2_at_633_nm": 0.12, "colour_CIELAB": {"L*": 79, "a*": 1, "b*": 8, "C*": 8}, "sunlight_absorbed_by_an_opaque_piece_percent": 43, "daylight_through_a_10_nm_film_percent": 25, "absorption_of_a_small_sphere_in_water_um2_per_um3": {"400 to 700 nm": 17, "700 to 1350 nm": 4.4}, "mean_interband_ε2_from_800_to_2500_nm": 42}, "structure": {"cell": {"a": 5.312}, "sites": [["Ti", "6c", 0.25, 0, 0.5], ["Bi", "2a", 0, 0, 0]], "relaxed_in": "r²SCAN", "starting_structure": "a calculated one from the Alexandria database"}, "ground_state": {"method": "r²SCAN", "program": "dft", "energy_above_hull_meV_per_atom": 2, "magnetic_order": "ferromagnetic"}, "notes_on_the_results": {"notes": ["The mean ε₁ first rises through zero at 0.34 eV, but with an ε₂ of 53 that is too damped to count as a plasmon. The lowest zero that is sharp, or has little loss, is the plasmon at 17.19 eV.", "Up to 8 eV, the mean ε₂ of the transitions between bands has local peaks of 56 at 0.6 eV and 11 at 5.6 eV. It is already over 1 at 0.3 eV, the lowest energy that is looked at, so no onset is given. A clear window, in which it stays under 1 just above the plasmon, is looked for only where the plasmon lies under 5 eV.", "The absorption of a small sphere of it in water has no strong, clear peak between 0.5 and 5 eV, but rises to 46 μm² per μm³ by 5 eV. The sphere's plasmon needs ε₁ near −3.5 and a small ε₂."]}, "run_times": {"this_property": ["r²SCAN single point with independent-particle optics (8 atoms, 864 k-points, 128 bands, k·p interpolation between the k-points, spin-polarised): 2.0 min on 4 vCPUs (AMD EPYC)."]}}